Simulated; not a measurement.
{"formula": "Be4WO7", "space_group": "F-43m", "property": "orbital make-up of the electronic states", "method": {"name": "r²SCAN, with Löwdin's projections of the states", "program": "our DFT code", "known_error": "In our tests on 61 crystals, our DFT code and VASP agreed within 0.05 eV on a centre and 1 point on a share nine times in ten, but another choice of orbitals often changes a share by 10 to 60% of itself, and typically moves a centre by 0.1 eV, or by 0.3 for an early metal's d and 0.7 for a metal's p."}, "notes": ["Our DFT code projects the states on free atoms' orbitals, made orthogonal by Löwdin's method, and our own script averages over energy, so counts and shares are approximate.", "A shell's centre is the mean energy of the middle 80% of its filled states, over all its element's atoms, and its marks are the means around their 10% and 90% points. Its count includes its share of the bonds, so a formally empty shell has one too.", "What a shell has below the lowest energy that is counted, as in the 2s bands of N, O and F, is left out, so its count can be short.", "Energies are from the valence-band top, and states are counted down to −12 eV. A shell may have gaps between its marks, so its centre is a mean and needn't be a level. Weight in a distant band can pull a mark far out, and the centre too.", "The shares of the highest filled and the lowest empty state are means over any states that are degenerate with them. Those within 0.3 eV can differ, since a flatter band nearby can outweigh that state.", "The rest of the states lies in shells that aren't named, such as most elements' outer s, or in no orbital, as between the atoms. Most metals' empty p shells aren't projected on, so their neighbours' counts and shares take in part of that weight.", "These states are calculated without spin–orbit coupling, which would split W 5d.", "The remaining notes are on the crystal's structure and ground state.", "In a wide-gap oxide of Ti, V, Nb, Ta, Mo or W, the gap in r²SCAN is typically 0 to 15% below the measured edge of absorption, by our tests."], "values": {"filled_shells": {"W 5d": {"electrons_per_atom": 3.0, "centre_eV": -4.63, "lower_mark_eV": -6.2, "upper_mark_eV": -2.2}, "O 2p": {"electrons_per_atom": 4.9, "centre_eV": -2.93, "lower_mark_eV": -5.7, "upper_mark_eV": -0.6}}, "shares_within_0.3_eV_of_the_valence_band_top_percent": {"O 2p": 99, "the rest": 1}, "shares_within_0.3_eV_of_the_conduction_band_bottom_percent": {"W 5d": 71, "O 2p": 20, "the rest": 10}, "shares_of_the_highest_filled_state_percent": {"O 2p": 99, "the rest": 1}, "shares_of_the_lowest_empty_state_percent": {"W 5d": 73, "O 2p": 15, "the rest": 12}}, "structure": {"cell": {"a": 7.59}, "sites": [["Be", "16e", 0.3744, 0.3744, 0.3744], ["W", "4a", 0, 0, 0], ["O", "4c", 0.25, 0.25, 0.25], ["O", "24f", 0.2527, 0, 0]], "relaxed_in": "r²SCAN", "starting_structure": "a calculated one, made by putting other elements into a structure from the Materials Project or the Crystallography Open Database and relaxing it with the learned potential PET-OMat"}, "ground_state": {"method": "r²SCAN", "program": "our DFT code", "energy_above_hull_meV_per_atom": 36, "magnetic_order": "none"}, "run_times": {"this_property": ["Our DFT code, r²SCAN single point with density of states (12 atoms, 6×6×6 k-mesh, 13×13×13 k-mesh for the density of states): 9 s on 16 vCPUs (Intel Xeon)."]}}